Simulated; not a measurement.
{"formula": "Cs3NiH5", "space_group": "P4/mbm", "property": "band gap", "method": {"name": "HSE06, without phonons or spin–orbit coupling, but for the values that name the coupling", "program": "dft", "known_error": "In our tests on eight compounds of Cr, Fe, Co or Ni without moments, HSE06's gap was always wider than the measured one, by 0.5 to 2.3 eV, about as much as it lay above plain r²SCAN's."}, "structure": {"cell": {"a": 8.05, "c": 6.176}, "sites": [["Cs", "2a", 0, 0, 0], ["Cs", "4h", 0.1817, 0.6817, 0.5], ["Ni", "2d", 0, 0.5, 0], ["H", "2b", 0, 0, 0.5], ["H", "8k", 0.4042, 0.9042, 0.1739]], "relaxed_in": "r²SCAN", "starting_structure": "a guess, made by putting other elements into a known structure and scaling its cell"}, "values": {"band_gap_eV": 3.13, "gap_type": "indirect", "valence_top_at": "Z", "conduction_bottom_at": "M", "least_direct_gap_eV": 3.33, "least_direct_gap_at": "M", "band_gap_with_spin_orbit_eV": 3.11}, "ground_state": {"method": "r²SCAN", "program": "dft", "energy_above_hull_meV_per_atom": 13, "band_gap_eV": 1.89, "magnetic_order": "none"}, "notes_on_the_results": {"notes": ["The gap with spin–orbit coupling is HSE06's, less the 0.02 eV that the coupling takes from the gap in r²SCAN on this structure."]}, "run_times": {"this_property": ["HSE06 single point with band energies (18 atoms, 36 k-points, bands at 6 k-points): 30 s on 16 vCPUs (Intel Xeon).", "r²SCAN+SOC single point with band energies (18 atoms, 24 k-points, with a search for the band edges over many further k-points): 14 s on 16 vCPUs (Intel Xeon).", "Together these used 12 vCPU-minutes.", "Of these, the runs added for a study of the band edges with spin–orbit coupling (methods run: r²SCAN+SOC) used 3.7 vCPU-minutes.", "A calculation may also rest on runs that weren't added for it."]}}